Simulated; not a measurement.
{"material": "amorphous Al₅₆Si₄₄ oxynitride with 44% N", "family": "silicate glasses and oxynitrides", "design": {"base": "Si", "second": "Al", "second_percent": 56, "third": null, "third_percent": 0, "fourth": null, "fourth_percent": 0, "nitrogen": 44}, "nominal_atomic_percent": {"Al": 23.24, "N": 25.74, "O": 32.76, "Si": 18.26}, "method": "One cell of this glass, which learned potentials quenched from the melt and DFT then relaxed. One cell's values scatter about the glass's. Springs kept the hot anions from pairing. So fast a quench leaves more disorder than a real glass has, and the composition may really crystallise or unmix. VASP then calculated the cells in r²SCAN+rVV10 at one k-point, without spin. A learned potential proposes how the ions follow a strain or a field, and directions in which it slides are pinned. That can leave one cell's modulus a fifth too high. The moduli are Voigt's averages, an upper bound. Neighbours are counted within 1.32 times the cation's usual distance to its three nearest anions, and their means are over the cations. The mean bond length averages each kind of bond's median. The formation energy is from the elements' crystals and molecules, with no correction. The electrons' responses are plain r²SCAN's. The spectrum is of independent electrons on a finer mesh, with the empty bands raised by HSE06's shift. Tauc's line is fitted where α is 30,000 to 200,000 per cm, and no gap is given where it ends well below the cells' lowest transitions. The index is at 633 nm, from ε∞ in a finite field, with that spectrum's dispersion.", "check_against_measurements": {"summary": "Against measurements on dense films and bulk glasses of oxides and oxynitrides, this method's mean error, and its root-mean-square error in a change, were: density 1% low and 5% (45 cases); Young's modulus 18% low and 21% (29 cases); index 1% high and 3% (34 cases); dielectric constant κ 3% low and 37% (76 cases); Tauc gap 13% low and 23% (31 cases, and 1 with no value). Over amorphous materials of all sorts, they were 1% high and 2% for 50 bond lengths, and 1% high and 13% for 53 coordination numbers. No formation energy or thermal conductivity was compared.", "properties": {"density": {"bar": "met", "least_change_taken_as_resolved": "12%"}, "Young's modulus": {"bar": "missed, with an error in a change of 21% (23% among films), against a bar of 11% and 64% for predicting no change", "least_change_taken_as_resolved": "26%"}, "refractive index": {"bar": "missed, with an error in a change of 4.1% among films, against a bar of 3.5% and 19% for predicting no change", "least_change_taken_as_resolved": "7%"}, "dielectric constant κ": {"bar": "missed, with an error in a change of 37% (45% among films), against a bar of 15% and 90% for predicting no change", "least_change_taken_as_resolved": "57%"}, "Tauc gap": {"bar": "missed, with an error in a change of 23%, against a bar of 9% and 39% for predicting no change", "least_change_taken_as_resolved": "26%"}, "mean bond length": {"bar": "missed, with an error in a change of 2.7% among films, against a bar of 2% and 22% for predicting no change", "least_change_taken_as_resolved": "4%"}, "mean coordination number": {"bar": "missed, with an error in a change of 13% (15% among films), against a bar of 10% and 69% for predicting no change", "least_change_taken_as_resolved": "17%"}}}, "atoms_in_the_cell": {"Al": 24, "N": 26, "O": 33, "Si": 18}, "density_g_per_cm3": 3.113, "youngs_modulus_gpa": 181.604, "mean_coordination": 4.238, "mean_bond_length_angstrom": 1.787, "formation_energy_ev_per_atom": -2.212, "static_dielectric_constant": 8.892, "refractive_index": 1.848, "tauc_gap_ev": 4.868, "bulk_modulus_gpa": 131.797, "shear_modulus_gpa": 71.478, "electronic_dielectric_constant": 3.34, "hse06_gap_between_levels_at_gamma_ev": 4.378, "failures": [], "structure_from_the_learned_potential": {"cubic_cell_side_angstrom": 10.298, "positions_angstrom": {"Al": [[0.052, 5.671, 4.711], [9.851, 9.626, 6.671], [6.237, 9.216, 8.408], [9.46, 5.179, 7.501], [7.607, 0.864, 6.267], [3.256, 5.835, 3.222], [5.023, 1.542, 6.98], [6.429, 4.01, 7.733], [9.007, 0.898, 1.944], [0.969, 3.584, 2.867], [3.508, 8.664, 4.891], [0.674, 1.85, 5.401], [4.192, 3.196, 2.276], [8.855, 0.245, 9.336], [4.623, 6.886, 7.622], [3.29, 1.035, 9.807], [7.784, 9.34, 4.105], [5.054, 7.716, 0.433], [2.954, 8.412, 9.116], [0.941, 1.784, 0.906], [5.761, 3.941, 4.829], [2.036, 4.664, 0.492], [6.483, 5.078, 0.928], [2.24, 0.504, 6.996]], "N": [[0.497, 8.433, 7.581], [9.591, 4.43, 3.292], [4.242, 2.434, 8.584], [1.339, 8.464, 2.239], [6.746, 7.878, 3.91], [1.522, 7.43, 9.815], [6.352, 8.693, 1.319], [2.717, 5.944, 1.504], [4.168, 4.312, 3.828], [2.131, 2.377, 4.354], [7.193, 1.004, 2.0], [7.124, 3.259, 3.771], [7.025, 2.871, 9.167], [6.156, 2.832, 6.321], [3.221, 9.923, 3.574], [3.719, 0.669, 5.958], [9.773, 3.617, 8.581], [9.374, 1.604, 0.19], [5.005, 0.932, 0.25], [1.72, 5.027, 4.107], [4.808, 8.168, 8.942], [5.258, 3.69, 0.872], [9.363, 6.484, 8.913], [3.442, 8.552, 0.887], [4.778, 1.826, 3.385], [4.911, 5.12, 8.04]], "O": [[1.625, 2.001, 9.598], [2.013, 7.987, 5.394], [9.879, 6.755, 1.658], [0.603, 5.959, 6.517], [2.258, 0.564, 1.076], [7.17, 10.148, 9.691], [4.939, 7.919, 6.091], [6.035, 5.616, 5.309], [0.398, 4.354, 1.11], [7.289, 7.933, 7.903], [9.874, 7.296, 4.181], [2.203, 4.271, 8.877], [2.85, 7.145, 7.624], [9.284, 2.187, 5.079], [7.635, 5.291, 7.678], [9.672, 9.133, 9.888], [9.077, 4.656, 5.681], [6.684, 6.303, 9.929], [2.428, 3.178, 1.593], [8.96, 0.607, 7.614], [3.136, 3.96, 6.42], [5.375, 6.421, 1.74], [8.28, 4.26, 0.685], [9.1, 9.4, 2.779], [8.486, 9.565, 5.654], [0.878, 0.181, 5.864], [4.139, 7.181, 3.979], [6.927, 0.605, 4.538], [2.732, 10.139, 8.566], [6.211, 0.245, 7.252], [1.357, 2.207, 7.116], [0.156, 1.823, 2.509], [7.65, 5.988, 2.123]], "Si": [[3.505, 1.126, 4.295], [6.347, 0.026, 0.865], [5.525, 2.511, 9.962], [6.659, 7.355, 2.304], [0.033, 7.842, 9.15], [1.022, 3.031, 8.49], [2.65, 9.564, 2.042], [7.708, 6.607, 8.712], [2.093, 7.424, 1.07], [8.615, 3.074, 9.798], [2.801, 3.924, 4.827], [8.634, 3.603, 4.447], [3.689, 4.014, 7.973], [9.248, 5.207, 1.762], [1.478, 7.346, 6.752], [6.467, 1.71, 3.381], [5.608, 7.063, 4.838], [10.114, 7.99, 2.748]]}}, "structure_relaxed_by_dft": {"cubic_cell_side_angstrom": 10.294, "positions_angstrom": {"Al": [[0.046, 5.667, 4.717], [9.853, 9.614, 6.663], [6.241, 9.217, 8.397], [9.452, 5.183, 7.503], [7.617, 0.857, 6.26], [3.252, 5.834, 3.228], [5.024, 1.546, 6.976], [6.422, 4.017, 7.728], [9.01, 0.892, 1.94], [0.968, 3.587, 2.867], [3.5, 8.662, 4.894], [0.669, 1.842, 5.399], [4.187, 3.202, 2.275], [8.863, 0.242, 9.334], [4.618, 6.89, 7.616], [3.281, 1.033, 9.809], [7.786, 9.343, 4.1], [5.071, 7.7, 0.414], [2.957, 8.416, 9.121], [0.953, 1.787, 0.917], [5.77, 3.954, 4.834], [2.022, 4.652, 0.495], [6.471, 5.074, 0.927], [2.246, 0.493, 6.993]], "N": [[0.495, 8.424, 7.586], [9.58, 4.431, 3.292], [4.232, 2.441, 8.578], [1.347, 8.452, 2.238], [6.741, 7.885, 3.903], [1.53, 7.416, 9.806], [6.363, 8.687, 1.305], [2.719, 5.926, 1.506], [4.17, 4.309, 3.838], [2.132, 2.373, 4.357], [7.195, 1.01, 1.988], [7.114, 3.259, 3.765], [7.015, 2.873, 9.155], [6.144, 2.843, 6.319], [3.22, 9.912, 3.575], [3.727, 0.666, 5.953], [9.762, 3.617, 8.575], [9.375, 1.612, 0.189], [5.006, 0.925, 0.23], [1.712, 5.022, 4.11], [4.81, 8.175, 8.929], [5.256, 3.684, 0.872], [9.353, 6.481, 8.928], [3.453, 8.543, 0.883], [4.769, 1.815, 3.366], [4.901, 5.123, 8.043]], "O": [[1.63, 2.015, 9.603], [2.01, 7.967, 5.39], [9.872, 6.753, 1.655], [0.603, 5.947, 6.525], [2.255, 0.558, 1.077], [7.175, 10.151, 9.678], [4.932, 7.93, 6.086], [6.044, 5.627, 5.305], [0.385, 4.349, 1.106], [7.298, 7.938, 7.895], [9.869, 7.293, 4.184], [2.193, 4.275, 8.882], [2.85, 7.138, 7.626], [9.274, 2.184, 5.086], [7.628, 5.291, 7.681], [9.68, 9.13, 9.901], [9.074, 4.649, 5.685], [6.662, 6.309, 9.925], [2.415, 3.169, 1.607], [8.962, 0.603, 7.609], [3.104, 3.979, 6.425], [5.371, 6.42, 1.74], [8.266, 4.264, 0.678], [9.102, 9.4, 2.774], [8.491, 9.558, 5.646], [0.886, 0.173, 5.86], [4.14, 7.178, 3.978], [6.935, 0.614, 4.531], [2.719, 10.137, 8.569], [6.211, 0.25, 7.244], [1.354, 2.199, 7.116], [0.153, 1.824, 2.515], [7.643, 5.982, 2.123]], "Si": [[3.502, 1.122, 4.29], [6.348, 0.025, 0.857], [5.517, 2.511, 9.954], [6.657, 7.356, 2.3], [0.039, 7.832, 9.158], [1.012, 3.027, 8.486], [2.657, 9.551, 2.039], [7.705, 6.609, 8.714], [2.104, 7.411, 1.066], [8.608, 3.072, 9.789], [2.797, 3.921, 4.825], [8.622, 3.604, 4.445], [3.677, 4.02, 7.972], [9.236, 5.205, 1.761], [1.477, 7.338, 6.755], [6.462, 1.712, 3.368], [5.61, 7.072, 4.835], [10.12, 7.985, 2.748]]}}, "run_times": ["melt and quench on the learned potential PET-MAD-S 1.6 (with VASP's single points, to correct its pressure), 6 runs (99 to 101 atoms): 4,906 to 6,613 s each on 4 vCPUs (AMD EPYC).", "r²SCAN+rVV10 relaxation in VASP, 6 runs (99 to 101 atoms): 276 to 381 s each on 16 vCPUs (AMD EPYC).", "r²SCAN response to a field in VASP, 4 runs (99 to 101 atoms): 409 to 1,336 s each on 16 vCPUs (AMD EPYC, Intel Xeon).", "r²SCAN+rVV10 force constants in VASP, 4 runs (99 to 101 atoms): 563 to 706 s each on 16 vCPUs (AMD EPYC).", "r²SCAN+rVV10 elastic constants in VASP, 6 runs (99 to 101 atoms): 503 to 969 s each on 16 vCPUs (AMD EPYC, Intel Xeon).", "HSE06 levels in VASP, 4 runs (99 to 101 atoms): 121 to 145 s each on 16 vCPUs (AMD EPYC).", "r²SCAN optical spectrum in VASP, 4 runs (99 to 101 atoms): 295 to 516 s each on 16 vCPUs (AMD EPYC)."]}